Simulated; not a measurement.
{"formula": "Nb7Au", "space_group": "P4/mmm", "property": "electric field gradients and quadrupole couplings", "method": {"name": "r²SCAN", "program": "dft", "known_error": "These runs use's own PAW data, which differ from the ground state's."}, "notes": ["The gradients are for atoms at rest. Vzz is the tensor's principal value of largest size. A coupling is the size of eQVzz/h, for the isotope's tabulated quadrupole moment Q (Stone, IAEA, INDC(NDS)-0833, 2021). A site's number counts its element's sites in the structure's order.", "Spin–orbit coupling is left out, which can move the gradients at and beside Au. In our tests it moved some heavy elements' by next to nothing, and Bi's in Bi₂Se₃ by over half."], "caution": "Some of these results are doubtful; see the notes after them.", "structure": {"cell": {"a": 6.519, "c": 3.371}, "sites": [["Nb", "1a", 0, 0, 0], ["Nb", "2f", 0, 0.5, 0], ["Nb", "4k", 0.2443, 0.2443, 0.5], ["Au", "1c", 0.5, 0.5, 0]], "relaxed_in": "r²SCAN", "starting_structure": "a guess, made by putting other elements into another crystal's structure, and relaxing or resizing it with learned potentials"}, "values": {"sites": {"Nb1": {"Vzz_1e21_V_per_m2": 0.8, "asymmetry": 0.0, "isotope": "93Nb", "quadrupole_coupling_size_MHz": 6.19, "highest_NQR_line_MHz": 1.03}, "Nb2": {"Vzz_1e21_V_per_m2": 13.0, "asymmetry": 0.1, "isotope": "93Nb", "quadrupole_coupling_size_MHz": 100, "highest_NQR_line_MHz": 16.7}, "Nb3": {"Vzz_1e21_V_per_m2": 1.23, "asymmetry": 0.23, "isotope": "93Nb", "quadrupole_coupling_size_MHz": 9.48, "highest_NQR_line_MHz": 1.57}, "Au": {"Vzz_1e21_V_per_m2": 17.9, "asymmetry": 0.0, "Vzz_axis": "along c", "isotope": "197Au", "quadrupole_coupling_size_MHz": 237, "highest_NQR_line_MHz": 119}}}, "ground_state": {"method": "r²SCAN", "program": "dft", "energy_above_hull_meV_per_atom": 0, "magnetic_order": "none"}, "notes_on_the_results": {"notes": ["By Löwdin's projections in the DFT code, Au's d orbitals hold 9.45 electrons, and dxy + dx²−y² − (dxz + dyz)/2 − dz² is −0.05, with z along the axis of Vzz. These counts move charge from anions to cations, so they compare only between sites with like neighbours, and to about 0.03 electron. A positive imbalance makes Vzz more positive, but uneven p orbitals, which aren't counted, often outweigh it.", "The gradient at Au is less sure than the known error says. Those of linear gold(I) were 11 to 38% too small, and those of square-planar gold(III) up to 1.9 mm/s off, most of all where the measured one is near zero.", "At Nb1, Nb2 and Nb3, a coarser mesh of k-points may change the gradient by up to a quarter, or by 0.04 × 10²¹ V/m² where it is small."]}, "run_times": {"this_property": ["r²SCAN single point with electric field gradients (8 atoms, 2,754 k-points): 80 s on 4 vCPUs (Intel Xeon).", "r²SCAN single point with electric field gradients on a coarser k-mesh as a check (8 atoms, 1,274 k-points): 53 s on 4 vCPUs (Intel Xeon).", "r²SCAN single point (8 atoms, 648 k-points): 14 s on 4 vCPUs (AMD EPYC).", "Together these used 9.8 vCPU-minutes."]}}